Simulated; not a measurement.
{"title": "A matched pair for the selective deposition of Mn: Mn(iPr-amd)₂, with SiMe₃(NMe₂) as the inhibitor, on TiN(100) and on SiO₂", "precursor": "Mn(iPr-amd)₂ [bis(N,N'-diisopropylacetamidinato)manganese]", "inhibitor": "SiMe₃(NMe₂) [(dimethylamino)trimethylsilane]", "co-reactant": "H₂ [hydrogen]", "series": ["Selective deposition: each precursor, after SiMe₃(NMe₂) [(dimethylamino)trimethylsilane], on two surfaces. The first is bare TiN(100), and the second is amorphous SiO₂ with 4.1 OH per nm²"], "method": "Plane-wave PAW DFT, on periodic slabs. Learned potentials quenched any glass and proposed the poses and paths, and r²SCAN+rVV10 refined the lowest, so it gives the structures, bond lengths and charges. The other functionals' energies are single points on those structures, with hybrids only where the slab has a gap. A lower pose or path may exist, and only a few sorts of first reaction were searched. On a layer those were up to three sorts at what is left of the surface, and one attack on the inhibitor.", "known_errors": "Such calculations failed our test of whether they predict a measured selectivity. A kinetic rule, which we fixed beforehand, turned their energies into a call of growth on one surface, on the other, or with no selectivity. It was right for 22 of 50 published cases (44%), where always saying “no selectivity” is right for 25. Of the 25 selective cases it got 6 and had 3 backwards, and it called 9 of the other 25 selective. Where all the functionals agreed it was right for 19 of 38. On 24 further cases it got 11, as does that same guess. This tests the slabs, the energies and that rule together, and says nothing of any one energy's accuracy. The simpler comparisons of rates that are given here weren't tested themselves, and neither they nor the methods' agreement should be read as a forecast of whether or where a film grows. Each surface is one small, ideal patch, which is taken to stay as it is. A rate is that of the most reactive site that was found, however scarce, so a face with few such sites can seem as reactive as one with many. Steps, grain boundaries, dirt, later reactions, the precursor's decomposition in the gas and the growth of nuclei are left out, so a ratio of first steps' rates isn't a film's selectivity. This method's transition states missed our check against measurements: r²SCAN+rVV10 put 18 of 19, mostly of small molecules on silicon and metals, lower against the gas than experiments do, and was off by 0.38 eV on average (76% of their mean size, or 3.7 decades in a rate at 250 °C), and rev-vdW-DF2 by 0.30 eV (59%). A second check judged r²SCAN+rVV10's mean errors by pass marks that we fixed beforehand. Its measurements are mostly of small molecules, and its desorptions mostly of weakly bound ones, near 200 K. The 55 free-energy barriers to desorption from metals were 22% off, mostly too high, which passes, but is no better than guessing one value for all (rev-vdW-DF2 was 30% off, mostly too low, and misses). Without Au and Ag r²SCAN+rVV10's error is 32%, which would miss. The 31 on bare oxides and graphite were 18% off, which passes (rev-vdW-DF2 was 29% off, and misses). The 20 prefactors of desorption were 1.5 decades off, mostly too high, which only just passes, but is no better than guessing one value for all. The 16 free-energy barriers to a first reaction on metals were 26% off, mostly too low, which misses (rev-vdW-DF2 was 26% off, mostly too low, and misses). The 14 free-energy barriers to a layer's decomposition on metals were 51% off, mostly too high, which misses, and is no better than guessing one value for all (rev-vdW-DF2 was 50% off, and misses). The worst was four times too high, in a perfect layer that left its fragments no free site, and 3 more layers gave no value. The 10 chances that a precursor reacts at a collision were 4.2 decades off, too high in 8, which misses, and is no better than guessing one value for all (rev-vdW-DF2 was 4.0 decades off, too high in 8, and misses). About half of those references are our estimates from the dose that saturates a face, whereas the calculation is for its best site. The 12 chances that H₂ or CH₄ reacts at a collision with a metal were 1.6 decades off, too high in 12, which passes (rev-vdW-DF2 was 1.0 decades off, too high in 10, and passes). The 43 full layers' densities were 27% off, which misses. On metals the outcome was right for 42 of 43 molecules that react on heating, and 18 of 27 that leave whole, which misses. Another 5 of its slowest cases hadn't ended. No rate was checked for a precursor of Mo, Ru or Hf, on a native oxide, or for any precursor on a layer. The SiO₂ slab isn't in its lowest form. The values here count from the slab as it was prepared, unless they say otherwise.", "definitions": "Energies are electronic ones, in eV, with no zero-point term. A binding energy, a top and a reaction energy count from the surface and the molecule apart, and are negative where they lie lower. A reaction's top is its highest saddle, or what stands in for one, and its products may lie higher still. Its barrier is that top above the whole molecule's bound state, as it's given. No barrier was searched between that state and the gas or a path's start, so the desorption barrier is taken as the binding's size. A reaction's values are those of the site where its path was followed, and its product may lie lower at another. A table of the fastest reaction's rates takes each method's own fastest at each temperature. But on a layer each reaction's way in from the gas was followed too, and gives the top where it's the harder step. A layer's loss counts from the intact layer, with any co-reactant apart. It's that of one of the better-held molecules, so a weaker one may go sooner, and the last ones later. A method that has no value for it is given r²SCAN+rVV10's in the fates. Those and the uptakes are a freshly dosed layer's, before any co-reactant. A star marks what is bound to the surface, and ·H a molecule or ligand that has taken up a hydrogen.", "rates": {"about": "Rates are by transition-state theory, from each named method's energies on r²SCAN+rVV10's structures, with a value for each temperature. The spread is the range of the methods' logarithms. rev-vdW-DF2 and optB88-vdW are close kin, so their agreement shows little. Gases are ideal, with their translation, rigid rotation, symmetry number and spin. Calculated vibrations are r²SCAN+rVV10's harmonic ones, of the whole molecule and of the surface's light atoms that it engages. A small imaginary one counts as real, and any under 50 cm⁻¹ is raised to that. Estimated vibrations come from a rule of ours, which turns a gas's rigid motions into soft vibrations and is fitted to calculated ones, so their prefactors are only typical ones. On 919 calculated states, most of them outside that fit, it misses the free energy's thermal part by 12% on average (about 13-fold in a rate at 280 °C), and by far more with bulky ligands, so it's shifted to match a like calculated state where there is one. For a bulky precursor that is bonded or reacting on an insulator's layer, that shift instead comes from fits of ours to how tightly its structure is held, made on about 4,000 calculated states. With each face left out in turn, they miss those states' thermal part by 5% on average (about threefold in a rate at 250 °C). They're less sure in the most crowded states, and at a top that is no saddle. Every site is taken to cover 0.2 nm², to match the calculated one, to ignore its neighbours and to trap each molecule that strikes it while it's empty. Desorption follows from that by detailed balance. “At once” marks a constant over kT/h, about 10¹³ s⁻¹, where this theory fails and no spread is given. A reaction's rate is how fast an unreacted site is converted for good, if that were its only reaction. A product can fall back until its by-product leaves, or until a further step uses it up, which is assumed to take a second. Only the time that a site spends unreacted is counted, so a rate can exceed that step's. A reaction with no barrier, whose product lies below the bound molecule, is taken straight from the gas, with no wait as that molecule, so its rate is an upper limit. A layer's group that leaves as a molecule counts as lost only once it's in the gas. An H atom that splits off an arriving molecule on a metal is assumed not to return. The rate includes the wait for a molecule, so it can't exceed the collisions, and methods that all reach that limit may still differ on the barrier. Tunnelling, other conformers and a weakly bound molecule's free gliding are left out, so the spread isn't the whole error. These are single steps on an ideal face, and not rates of growth.", "celsius": [150, 250, 350], "pressures_Pa": {"precursor": 10, "inhibitor": 100, "co-reactant": 100}}, "surfaces": {"TiN(100)": {"is": "bare TiN(100)", "work_function_eV": {"r²SCAN+rVV10": 2.78}}, "SiO₂": {"is": "amorphous SiO₂ with 4.1 OH per nm²", "note": "This is one patch of 1.5 nm² of one glass, whose sites differ from each other and from other patches'. It has strained small rings, and hollows about 5 Å deep.", "slab's_band_edges_from_the_vacuum_eV": {"r²SCAN+rVV10": {"highest_filled": -8.15, "lowest_empty": -1.93}, "HSE06-D3(BJ)": {"highest_filled": -9.09, "lowest_empty": -1.75}}}}, "precursor_on_the_clean_surfaces": {"TiN(100)": {"cell": "1.78 nm², 160 atoms before the gas, 3×3 k-points and 510 eV", "whole_molecule": {"held_by": "1 bond between its Mn and the face's N and 3 bonds between its N and the face's Ti", "shortest_distances_Å": {"its Mn to the face's N": 2.06, "its N to the face's Ti": 2.43}, "its_most_stretched_bond": "Mn–N, by 11%", "bader_charge_of_the_bound_molecule_e": -0.27, "binding_energy_eV": {"r²SCAN+rVV10": -2.58, "rev-vdW-DF2": -2.12, "optB88-vdW": -2.56, "spread": "0.46 eV (18%)"}, "vibrations": "calculated", "desorption": {"log10_prefactor_per_second_at_250_C": 23.6, "log10_rate_constant_per_second": {"r²SCAN+rVV10": [-6.1, -0.4, 3.4], "rev-vdW-DF2": [-0.7, 4.0, 7.1], "optB88-vdW": [-5.8, -0.2, 3.6], "spread": [5.4, 4.4, 3.7]}}}, "fastest_reaction_by_r²SCAN+rVV10_at_250_C": {"equation": "Mn(iPr-amd)₂ → Mn(iPr-amd)* + iPr-amd*", "doubts": ["Some of these results are doubtful; see the notes after them."], "sort": "scission of its Mn–iPr-amd bond", "lengths_at_its_top_Å": {"Mn–N, parting": 4.0}, "bader_charge_of_the_gas's_atoms_at_its_end_e": -0.59, "reaction_energy_eV": {"r²SCAN+rVV10": -2.55, "rev-vdW-DF2": -2.52, "optB88-vdW": -2.95, "spread": "0.43 eV (17%)"}, "vibrations": "calculated and estimated", "log10_prefactor_per_second_at_250_C": 14.9, "notes_on_the_results": {"doubts": ["A constrained structure stands in for its transition state, so its rate is rough. By r²SCAN+rVV10 at 250 °C its product mostly falls back, so its rate rests on the assumed further step, and would be higher if that is quicker."]}}}, "SiO₂": {"cell": "1.45 nm², 101 atoms before the gas, 1×1 k-points and 540 eV", "whole_molecule": {"held_by": "1 bond between its Mn and the face's O and 2 hydrogen bonds between its N and the face's H", "shortest_distances_Å": {"its Mn to the face's O": 2.21, "its N to the face's H": 1.55}, "its_most_stretched_bond": "Mn–N, by 10%", "bader_charge_of_the_bound_molecule_e": 0.22, "binding_energy_eV": {"r²SCAN+rVV10": -1.78, "rev-vdW-DF2": -1.53, "optB88-vdW": -2.07, "HSE06-D3(BJ)": -1.9, "ωB97M-V": -1.85, "spread": "0.54 eV (30%)"}, "vibrations": "calculated", "desorption": {"log10_prefactor_per_second_at_250_C": 21.6, "log10_rate_constant_per_second": {"r²SCAN+rVV10": [0.4, 4.5, 7.2], "rev-vdW-DF2": [3.5, 7.0, 9.3], "optB88-vdW": [-2.9, 1.8, 4.9], "HSE06-D3(BJ)": [-1.0, 3.4, 6.3], "ωB97M-V": [-0.3, 3.9, 6.7], "spread": [6.4, 5.2, 4.4]}}}, "fastest_reaction_by_r²SCAN+rVV10_at_250_C": {"equation": "O–H* + Mn(iPr-amd)₂ → O–Mn(iPr-amd)* + HiPr-amd", "doubts": ["Some of these results are doubtful; see the notes after them."], "sort": "exchange of its iPr-amd with the face's O–H", "reaction_energy_with_the_by_product_in_the_gas_eV": {"r²SCAN+rVV10": -0.43, "rev-vdW-DF2": -0.42, "optB88-vdW": -0.6, "HSE06-D3(BJ)": -0.51, "ωB97M-V": -0.45, "spread": "0.18 eV (42%)"}, "desorption_barrier_of_the_by_product_eV": {"r²SCAN+rVV10": 1.8, "rev-vdW-DF2": 1.67, "optB88-vdW": 1.99, "HSE06-D3(BJ)": 1.87, "ωB97M-V": 1.89, "spread": "0.32 eV (18%)"}, "vibrations": "calculated", "notes_on_the_results": {"doubts": ["No barrier was found on the path to its product, so its rate is an upper limit."]}}}}, "inhibitor_on_the_clean_surfaces": {"TiN(100)": {"cell": "1.16 nm², 104 atoms before the gas, 3×3 k-points and 510 eV", "whole_molecule": {"held_by": "1 bond between its N and the face's Ti", "shortest_distances_Å": {"its N to the face's Ti": 2.53}, "its_most_stretched_bond": "Si–N, by 3%", "bader_charge_of_the_bound_molecule_e": -0.07, "binding_energy_eV": {"r²SCAN+rVV10": -1.21, "rev-vdW-DF2": -0.98, "optB88-vdW": -1.16, "spread": "0.23 eV (19%)"}, "vibrations": "calculated", "desorption": {"log10_prefactor_per_second_at_250_C": 19.3, "log10_rate_constant_per_second": {"r²SCAN+rVV10": [6.1, 8.7, 10.4], "rev-vdW-DF2": [8.9, 10.9, 12.2], "optB88-vdW": [6.8, 9.2, 10.8], "spread": [2.8, 2.2, 1.8]}}}, "fastest_reaction_by_r²SCAN+rVV10_at_250_C": {"equation": "SiMe₃(NMe₂) → C₅H₁₄NSi* + H*, by C–H scission, on the face's metal atoms", "doubts": ["Some of these results are doubtful; see the notes after them."], "sort": "scission of one of its C–H bonds on the face's metal atoms", "lengths_at_its_top_Å": {"C–H, parting": 1.67}, "bader_charge_of_the_gas's_atoms_at_its_end_e": -1.1, "barrier_eV": {"r²SCAN+rVV10": 1.55, "rev-vdW-DF2": 1.55, "optB88-vdW": 1.56, "spread": "0.01 eV (1%)"}, "top_eV": {"r²SCAN+rVV10": 0.33, "rev-vdW-DF2": 0.57, "optB88-vdW": 0.41, "spread": "0.24 eV (73%)"}, "vibrations": "calculated", "log10_prefactor_per_second_at_250_C": 12.3, "notes_on_the_results": {"doubts": ["By r²SCAN+rVV10 at 250 °C its H could return within a second, so its rate holds only if that H is carried off."]}}, "log10_rate_of_the_fastest_reaction_per_site_per_second": {"r²SCAN+rVV10": [-4.5, -4.0], "rev-vdW-DF2": [-7.8, -6.7, -5.9], "optB88-vdW": [-5.9, -4.6]}, "other_reactions": [{"equation": "SiMe₃(NMe₂) → C₅H₁₄NSi* + H*, by C–H scission, with the H going to the face's N", "r²SCAN+rVV10": {"top_eV": -0.11}, "notes_on_the_results": {"doubts": ["At 250 °C its product mostly falls back."]}}, {"equation": "SiMe₃(NMe₂) → SiMe₃* + NMe₂*", "r²SCAN+rVV10": {"top_eV": 0.04}, "notes_on_the_results": {"doubts": ["At 250 °C its product mostly falls back."]}}]}, "SiO₂": {"cell": "1.45 nm², 101 atoms before the gas, 1×1 k-points and 540 eV", "whole_molecule": {"held_by": "1 hydrogen bond between its N and the face's H", "shortest_distances_Å": {"its N to the face's H": 1.61}, "its_most_stretched_bond": "Si–N, by 3%", "bader_charge_of_the_bound_molecule_e": 0.12, "binding_energy_eV": {"r²SCAN+rVV10": -1.08, "rev-vdW-DF2": -1.06, "optB88-vdW": -1.3, "HSE06-D3(BJ)": -1.18, "ωB97M-V": -1.06, "spread": "0.24 eV (22%)"}, "vibrations": "calculated", "desorption": {"log10_prefactor_per_second_at_250_C": 18.4, "log10_rate_constant_per_second": {"r²SCAN+rVV10": [6.5, 8.8, 10.3], "rev-vdW-DF2": [6.8, 9.0, 10.5], "optB88-vdW": [4.0, 6.7, 8.6], "HSE06-D3(BJ)": [5.4, 7.9, 9.6], "ωB97M-V": [6.9, 9.1, 10.6], "spread": [2.9, 2.4, 2.0]}}}, "fastest_reaction_by_r²SCAN+rVV10_at_250_C": {"equation": "O–H* + SiMe₃(NMe₂) → O–SiMe₃* + HNMe₂", "doubts": ["Some of these results are doubtful; see the notes after them."], "sort": "exchange of its NMe₂ with the face's O–H", "lengths_at_its_top_Å": {"O–H, parting": 2.16, "H–N, forming": 1.02, "Si–O, forming": 1.93}, "barrier_eV": {"r²SCAN+rVV10": 0.45, "rev-vdW-DF2": 0.48, "optB88-vdW": 0.43, "HSE06-D3(BJ)": 0.54, "ωB97M-V": 0.38, "spread": "0.16 eV (36%)"}, "top_eV": {"r²SCAN+rVV10": -0.64, "rev-vdW-DF2": -0.59, "optB88-vdW": -0.87, "HSE06-D3(BJ)": -0.64, "ωB97M-V": -0.68, "spread": "0.28 eV (44%)"}, "reaction_energy_with_the_by_product_in_the_gas_eV": {"r²SCAN+rVV10": -0.99, "rev-vdW-DF2": -0.92, "optB88-vdW": -1.02, "HSE06-D3(BJ)": -1.01, "ωB97M-V": -1.0, "spread": "0.10 eV (10%)"}, "desorption_barrier_of_the_by_product_eV": {"r²SCAN+rVV10": 0.51, "rev-vdW-DF2": 0.47, "optB88-vdW": 0.66, "HSE06-D3(BJ)": 0.54, "ωB97M-V": 0.54, "spread": "0.19 eV (37%)"}, "vibrations": "calculated", "log10_prefactor_per_second_at_250_C": 12.1, "notes_on_the_results": {"doubts": ["An approximate top stands in for its transition state, so its rate is rough.", "Its top is a saddle that a separate search of ours found, and wasn't converged again here."]}}, "log10_rate_of_the_fastest_reaction_per_site_per_second": {"r²SCAN+rVV10": [4.4, 3.3, 2.6], "rev-vdW-DF2": [3.8, 2.8, 2.2], "optB88-vdW": [5.2, 5.1, 4.4], "HSE06-D3(BJ)": [4.1, 3.3, 2.6], "ωB97M-V": [4.8, 3.7, 2.9], "spread": [1.4, 2.3, 2.2]}}}, "inhibitor_layers": {"TiN(100)": {"form": "a layer of SiC₅H₁₄N from SiMe₃(NMe₂), held by C–Ti and N–Ti bonds (SiMe₃(NMe₂) → SiC₅H₁₄N* + ½ H₂)", "doubts": ["Some of these results are doubtful; see the notes after them."], "molecules_in_the_cell": 4, "molecules_per_nm2": 2.2, "height_Å": 5.5, "bonds_to_the_face": {"C–Ti": {"for_each_molecule": 1.0, "mean_Å": 2.22}, "N–Ti": {"for_each_molecule": 1.0, "mean_Å": 2.41}}, "share_of_the_face_hidden_from_above": 0.92, "widest_opening_from_above_Å": 1.5, "widest_opening_with_one_missing_Å": 5.3, "energy_of_adding_the_first_eV": {"r²SCAN+rVV10": -0.99, "rev-vdW-DF2": -0.67, "optB88-vdW": -0.88, "spread": "0.32 eV (32%)"}, "notes_on_the_results": {"doubts": ["By r²SCAN+rVV10 this form wouldn't be taken up in 100 s at 100 Pa and then stay for a second, between 100 and 300 °C, so the layer may not form.", "The program warned of the cell with 1 molecule (density in vacuum).", "The program warned of the cell with 2 molecules (density in vacuum).", "The program warned of the cell with 3 molecules (density in vacuum).", "The program warned of the cell with 4 molecules (density in vacuum).", "The program warned of the cell with 5 molecules (density in vacuum).", "The program warned of the layer with a hole (density in vacuum)."]}}, "SiO₂": {"form": "a layer of SiC₃H₉ from SiMe₃(NMe₂), held by Si–O bonds, in place of some of the face's H (SiMe₃(NMe₂) + H* → SiC₃H₉* + C₂H₇N)", "molecules_in_the_cell": 4, "molecules_per_nm2": 2.8, "height_Å": 3.1, "bonds_to_the_face": {"Si–O": {"for_each_molecule": 1.0, "mean_Å": 1.67}}, "share_of_the_face_hidden_from_above": 0.79, "widest_opening_from_above_Å": 3.2, "widest_opening_with_one_missing_Å": 5.1, "face's_protons_left_in_the_cell": {"O–H": 2}, "energy_of_adding_the_first_eV": {"r²SCAN+rVV10": -1.06, "rev-vdW-DF2": -0.97, "optB88-vdW": -1.11, "HSE06-D3(BJ)": -1.12, "ωB97M-V": -1.06, "spread": "0.15 eV (14%)"}, "loss_by_heat": {"equation": "C₃H₉OSi* + H* → C₃H₁₀OSi", "doubts": ["Some of these results are doubtful; see the notes after them."], "top_eV": {"r²SCAN+rVV10": 1.49, "rev-vdW-DF2": 1.39, "optB88-vdW": 1.46, "HSE06-D3(BJ)": 1.59, "ωB97M-V": 1.52, "spread": "0.20 eV (13%)"}, "reaction_energy_with_the_by_product_in_the_gas_eV": {"r²SCAN+rVV10": 2.16, "rev-vdW-DF2": 1.95, "optB88-vdW": 2.21, "HSE06-D3(BJ)": 2.31, "ωB97M-V": 2.17, "spread": "0.36 eV (17%)"}, "vibrations": "calculated and estimated", "log10_rate_per_molecule_per_second": {"r²SCAN+rVV10": [-5.6, -1.4, 1.1], "rev-vdW-DF2": [-3.7, -0.4, 1.9], "optB88-vdW": [-6.0, -1.5, 1.2], "HSE06-D3(BJ)": [-7.2, -2.5, 0.2], "ωB97M-V": [-5.7, -1.7, 0.8], "spread": [3.5, 2.1, 1.7]}, "notes_on_the_results": {"doubts": ["Its top has no imaginary vibration among the atoms that were moved, so it's very flat, or needs more of the face to move.", "A path with a saddle 0.28 eV lower was passed over, for its poorer product or its other stages.", "The step C₃H₉OSi* + H* → C₃H₁₀OSi uses up a cell's 2 remaining acidic H, so by itself it can take at most 2 of its 4 molecules, and only thins the layer.", "The layer is crowded, in that its weakest molecule gains 0.4 eV less than a lone one in r²SCAN+rVV10. Any one molecule's loss can relieve that, so a fast loss may only thin the layer."]}}, "loss_by_H₂": {"equation": "C₃H₉Si* + H₂ → C₃H₁₀Si + H*", "doubts": ["Some of these results are doubtful; see the notes after them."], "top_eV": {"r²SCAN+rVV10": 2.46, "rev-vdW-DF2": 2.38, "optB88-vdW": 2.44, "HSE06-D3(BJ)": 2.45, "ωB97M-V": 2.59, "spread": "0.21 eV (9%)"}, "reaction_energy_with_the_by_product_in_the_gas_eV": {"rev-vdW-DF2": 1.13, "optB88-vdW": 1.4, "HSE06-D3(BJ)": 1.21, "ωB97M-V": 1.29}, "vibrations": "calculated", "log10_rate_per_molecule_per_second": {"rev-vdW-DF2": [-24.9, -19.4, -15.7], "optB88-vdW": [-25.6, -20.0, -16.1], "HSE06-D3(BJ)": [-25.7, -16.2], "ωB97M-V": [-27.4, -21.4, -17.4]}, "notes_on_the_results": {"doubts": ["The layer is crowded, in that its weakest molecule gains 0.4 eV less than a lone one in r²SCAN+rVV10. Any one molecule's loss can relieve that, so a fast loss may only thin the layer."]}}}}, "precursor_on_a_full_layer": {"TiN(100)": "It wasn't calculated, since this layer isn't shown to stay at any of these temperatures, by any of the methods.", "SiO₂": {"note": "These take the layer as given, though r²SCAN+rVV10 doesn't show it to stay at 350 °C.", "cell": "1.45 nm², with 149 atoms in the slab and its layer, 1×1 k-points and a cutoff of 540 eV", "whole_molecule": {"held_by": "no bond or hydrogen bond, going by distances", "shortest_distances_Å": {"its N to an inhibitor's H": 2.44}, "height_of_its_Mn_above_the_undisturbed_layer's_highest_heavy_atom_Å": 2.5, "bader_charge_of_the_bound_molecule_e": 0.02, "binding_energy_eV": {"r²SCAN+rVV10": -0.86, "rev-vdW-DF2": -0.76, "optB88-vdW": -1.29, "HSE06-D3(BJ)": -0.93, "ωB97M-V": -1.07, "spread": "0.53 eV (62%)"}, "vibrations": "estimated", "desorption": {"log10_prefactor_per_second_at_250_C": 20.0, "log10_rate_constant_per_second": {"r²SCAN+rVV10": [11.1, 12.8, "at once"], "rev-vdW-DF2": [12.3, "at once", "at once"], "optB88-vdW": [5.9, 8.6, 10.4], "HSE06-D3(BJ)": [10.2, 12.1, "at once"], "ωB97M-V": [8.5, 10.7, 12.2], "spread": [6.4, null, null]}}}, "fastest_reaction_by_r²SCAN+rVV10_at_250_C": {"equation": "O–H* + Mn(iPr-amd)₂ → O–Mn(iPr-amd)* + HiPr-amd", "doubts": ["Its way in between the inhibitors wasn't followed all the way from the gas, and may have a higher point."], "sort": "exchange of its iPr-amd with the face's O–H", "lengths_at_its_top_Å": {"O–H, parting": 1.26, "H–N, forming": 1.33, "Mn–O, forming": 2.47}, "barrier_eV": {"r²SCAN+rVV10": 2.98, "rev-vdW-DF2": 3.34, "optB88-vdW": 3.18, "HSE06-D3(BJ)": 3.21, "ωB97M-V": 2.79, "spread": "0.55 eV (18%)"}, "top_eV": {"r²SCAN+rVV10": 2.13, "rev-vdW-DF2": 2.58, "optB88-vdW": 1.89, "HSE06-D3(BJ)": 2.28, "ωB97M-V": 1.72, "spread": "0.86 eV (40%)"}, "reaction_energy_with_the_by_product_in_the_gas_eV": {"r²SCAN+rVV10": 0.37, "rev-vdW-DF2": 0.64, "optB88-vdW": 0.3, "HSE06-D3(BJ)": 0.44, "ωB97M-V": 0.2, "spread": "0.44 eV (119%)"}, "desorption_barrier_of_the_by_product_eV": "The products lie under 0.1 eV higher apart than where the path ended, which may be a strained state.", "vibrations": "estimated", "log10_prefactor_per_second_at_250_C": 8.8}, "log10_rate_of_the_fastest_reaction_per_site_per_second": {"r²SCAN+rVV10": [-32.6, -27.8, -24.5], "rev-vdW-DF2": [-38.0, -32.2, -28.2], "optB88-vdW": [-29.8, -25.5, -22.6], "HSE06-D3(BJ)": [-34.5, -29.3, -25.8], "ωB97M-V": [-27.8, -23.9, -21.2], "spread": [10.2, 8.3, 7.0]}, "other_reactions": [{"equation": "O–[C₃H₉Si]* + Mn(iPr-amd)₂ → O–Mn(iPr-amd)* + [C₃H₉Si]iPr-amd, where the inhibitor's group is in square brackets", "doubts": ["Its way in between the inhibitors wasn't followed all the way from the gas, and may have a higher point.", "Some of these results are doubtful; see the notes after them."], "r²SCAN+rVV10": {"top_eV": 2.56, "reaction_energy_with_the_by_product_in_the_gas_eV": 0.66}, "notes_on_the_results": {"doubts": ["Its saddle wasn't followed down to the reactants and the products."]}}]}}, "precursor_on_a_layer_with_one_molecule_missing": {"TiN(100)": "It wasn't calculated, since this layer isn't shown to stay at any of these temperatures, by any of the methods.", "SiO₂": {"note": "These take the layer as given, though r²SCAN+rVV10 doesn't show it to stay at 350 °C.", "cell": "1.45 nm², with 137 atoms in the slab and its layer, 1×1 k-points and a cutoff of 540 eV", "doubts": ["Some of these results are doubtful; see the notes after them."], "whole_molecule": {"held_by": "no bond or hydrogen bond, going by distances", "shortest_distances_Å": {"its H to an inhibitor's H": 2.22}, "height_of_its_Mn_above_the_undisturbed_layer's_highest_heavy_atom_Å": 2.1, "bader_charge_of_the_bound_molecule_e": 0.0, "binding_energy_eV": {"r²SCAN+rVV10": -0.9, "rev-vdW-DF2": -0.81, "optB88-vdW": -1.32, "HSE06-D3(BJ)": -0.96, "ωB97M-V": -1.04, "spread": "0.51 eV (57%)"}, "vibrations": "estimated", "desorption": {"log10_prefactor_per_second_at_250_C": 20.0, "log10_rate_constant_per_second": {"r²SCAN+rVV10": [10.6, 12.4, "at once"], "rev-vdW-DF2": [11.6, "at once", "at once"], "optB88-vdW": [5.6, 8.3, 10.2], "HSE06-D3(BJ)": [9.8, 11.8, 13.1], "ωB97M-V": [8.9, 11.0, 12.4], "spread": [6.0, null, null]}}}, "fastest_reaction_by_r²SCAN+rVV10_at_250_C": {"equation": "O–H* + Mn(iPr-amd)₂ → O–Mn(iPr-amd)* + HiPr-amd", "sort": "exchange of its iPr-amd with the face's O–H", "lengths_at_its_top_Å": {"O–H, parting": 1.1, "H–N, forming": 1.49, "Mn–O, forming": 2.34}, "barrier_eV": {"r²SCAN+rVV10": 0.59, "rev-vdW-DF2": 0.79, "optB88-vdW": 0.65, "HSE06-D3(BJ)": 0.69, "ωB97M-V": 0.49, "spread": "0.30 eV (51%)"}, "top_eV": {"r²SCAN+rVV10": -0.3, "rev-vdW-DF2": -0.02, "optB88-vdW": -0.67, "HSE06-D3(BJ)": -0.27, "ωB97M-V": -0.55, "spread": "0.65 eV (217%)"}, "reaction_energy_with_the_by_product_in_the_gas_eV": {"r²SCAN+rVV10": -0.29, "rev-vdW-DF2": -0.22, "optB88-vdW": -0.48, "HSE06-D3(BJ)": -0.35, "ωB97M-V": -0.37, "spread": "0.26 eV (90%)"}, "desorption_barrier_of_the_by_product_eV": {"r²SCAN+rVV10": 0.79, "rev-vdW-DF2": 0.55, "optB88-vdW": 0.99, "HSE06-D3(BJ)": 0.72, "ωB97M-V": 1.04, "spread": "0.49 eV (62%)"}, "vibrations": "calculated and estimated", "log10_prefactor_per_second_at_250_C": 10.3}, "log10_rate_of_the_fastest_reaction_per_site_per_second": {"r²SCAN+rVV10": [-2.5, -3.2, -3.6], "rev-vdW-DF2": [-5.9, -5.9, -5.9], "optB88-vdW": [1.8, 0.4, -0.6], "HSE06-D3(BJ)": [-3.0, -3.5, -3.9], "ωB97M-V": [0.4, -0.8, -1.6], "spread": [7.7, 6.3, 5.3]}, "other_reactions": [{"equation": "O–[C₃H₉Si]* + Mn(iPr-amd)₂ → O–Mn(iPr-amd)* + [C₃H₉Si]iPr-amd, where the inhibitor's group is in square brackets", "doubts": ["Its way in between the inhibitors wasn't followed all the way from the gas, and may have a higher point.", "Some of these results are doubtful; see the notes after them."], "r²SCAN+rVV10": {"top_eV": 2.05, "reaction_energy_with_the_by_product_in_the_gas_eV": 0.64}, "notes_on_the_results": {"doubts": ["Its saddle wasn't followed down to the reactants and the products."]}}], "notes_on_the_results": {"doubts": ["The bound precursor comes within 2.8 Å of its periodic image, so its energy includes that contact."]}}}, "comparison": {"about": "These are calculated steps on ideal slabs, and no forecast of whether or where a film grows, even where the methods agree. A rule that we built on such steps called 22 of 50 published cases of selective deposition rightly (44%), where always saying “no selectivity” gets 25. What follows comes from the same states as the rates above. The precursor's uptake is how often an empty site gains it for at least a second. Where the bound molecule stays that long, every collision is assumed to count, less any that a calculated saddle before that state turns back. Otherwise it's the collisions times the chance of its likeliest reaction that leaves its central atom there. It has a range where a product can fall back or carry that atom off, or where the whole molecule, if it ignored its neighbours, would fill most sites but leaves within a second, as the further step that uses that state up takes a second or no time. Where r²SCAN+rVV10 has a by-product leave within that second, its calculated exit is the further step, and gives no range. By our own criterion the inhibitor stays where a lone molecule takes the layer's form within 100 s at 100 Pa, and then can't return to the gas within a second. A form that loses an H to a metal, or an acidic one to a bare metallic nitride's N or a metal's adsorbed O (whose hop to the metal is assumed), stays instead unless it's over 0.2 eV uphill in free energy, with that H adsorbed or gone as H₂ at 0.1 Pa, and always where we lack the H's energy. The layer is then taken to be complete, unless heat removes one of its molecules, or takes one over the top of a scission on a metal (other than a β hydrogen's), within a second, which may only thin it, and the precursor then has no rate. Nor has it where a form that wouldn't last crosses such a top, or loses one of two fragments other than H, sooner than it returns to the gas. Otherwise, where no form stays the surface is taken to be clean, though a few molecules may still break there, and where only another form does, whose layer wasn't calculated, the precursor has no rate. A layer is full by our own cut-off on what a further molecule gains, and a missing molecule's site is as it was before the inhibitor came. Further bonds, cross-links and reactions of a molecule's leftover ligands are left out, and only a few sorts of loss were searched. A form that has given off a by-product is assumed not to return, though on a hydroxylated oxide it might, by taking a neighbouring OH's proton.", "the_inhibitor's_fate": {"TiN(100)": {"r²SCAN+rVV10": ["reacts too slowly to stay", "reacts too slowly to stay", "reacts too slowly to stay"], "rev-vdW-DF2": ["reacts too slowly to stay", "reacts too slowly to stay", "reacts too slowly to stay"], "optB88-vdW": ["reacts too slowly to stay", "reacts too slowly to stay", "reacts too slowly to stay"]}, "SiO₂": {"r²SCAN+rVV10": ["stays", "stays", "is thinned by heat"], "rev-vdW-DF2": ["stays", "stays", "is thinned by heat"], "optB88-vdW": ["stays", "stays", "is thinned by heat"], "HSE06-D3(BJ)": ["stays", "stays", "is thinned by heat"], "ωB97M-V": ["stays", "stays", "is thinned by heat"]}}, "log10_of_the_precursor's_uptake_on_TiN(100)_over_that_on_SiO₂": {"without the inhibitor": {"r²SCAN+rVV10": [0.0, 0.0, "-1.9 to 0.0"], "rev-vdW-DF2": [0.0, 0.0, "-2.2 to -0.4"], "optB88-vdW": [0.0, 0.0, 0.0], "spread": [0.0, 0.0, 2.2]}}, "at_250_C": {"the inhibitor": "By r²SCAN+rVV10, on TiN(100) the inhibitor reacts too slowly to stay, and on SiO₂ it stays. On TiN(100) the inhibitor would react in about 10^4.5 s, so a longer dose or a slightly lower barrier would leave some of it. On SiO₂ the inhibitor's own barrier is rough, as its top is no saddle. On SiO₂ heat removes a better-held molecule of the layer in very roughly 10^1 s (C₃H₉OSi* + H* → C₃H₁₀OSi, +2.2 eV), but that uses up the acidic H, and so only thins it. What that leaves can differ from the calculated gap. On SiO₂ one more molecule would still lower the free energy, by about 0.5 eV. On SiO₂ our full layer is denser than most measured trimethylsilyl layers on silica, so a real one may block far less.", "without the inhibitor": "By r²SCAN+rVV10, on TiN(100) the precursor binds by 2.6 eV and stays, and is assumed to be taken up at every collision, which is an upper limit, as any barrier on its way in is left out. On SiO₂ the precursor is taken up by reacting (O–H* + Mn(iPr-amd)₂ → O–Mn(iPr-amd)* + HiPr-amd), at about 10^4 s⁻¹. On SiO₂ DFT didn't search for a barrier on the way to that path's start, so the rate may be too high. Its calculated uptake is within tenfold on the two by all 3 methods. It's over 1 s⁻¹ on both by all 3 methods."}}}